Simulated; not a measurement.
{"formula": "Ca3Al2O6", "space_group": "I4/mmm", "property": "surface energy and band edges", "of": {"face": "(1 0 3)", "terminations": ["O, with Ca at 1.14 Å beneath it as cut", "2 O, with Al at 0.18 Å and Ca at 0.79 Å beneath it as cut"]}, "method": {"name": "r²SCAN on a slab, with HSE06 for the band edges that are marked so", "program": "dft", "known_error": "In our tests on ten faces, ionisation energies were on average 0.4 eV off in HSE06 and 0.8 in r²SCAN, and up to 1.1 and 1.7 too low (MgO), and seven faces' affinities 0.3 and 0.4 eV off on average, and up to 0.9 and 1.2; the surface energy is untested."}, "notes": ["The band edges are the crystal's own, and leave out the face's states in the gap, which either side may hold.", "The cut isn't flat, but goes round some atoms.", "The cut breaks 25.1 Ca–O (2.41 to 2.62 Å) and 7.5 Al–O (1.78 to 1.86 Å) bonds per nm², for the two new faces together.", "The slab's two sides differ, so its energy and stress are their means, and any pair of numbers is in the order of the terminations.", "The slab is bare and stoichiometric. A learned potential (PET-OMat) chose its cut and starting positions, from which r²SCAN relaxed it, with its middle held. A reconstruction may have been missed.", "The remaining notes are on the crystal's structure and ground state.", "The gap in r²SCAN is typically 20 to 30% too narrow, by our tests."], "caution": "Some of these results are doubtful; see the notes after them.", "structure": {"cell": {"a": 3.655, "c": 18.892}, "sites": [["Ca", "2a", 0, 0, 0], ["Ca", "4e", 0, 0, 0.1829], ["Al", "4e", 0, 0, 0.3975], ["O", "4e", 0, 0, 0.3031], ["O", "8g", 0, 0.5, 0.0832]], "relaxed_in": "r²SCAN", "starting_structure": "a calculated one from the Open Quantum Materials Database", "slab": {"atoms": 66, "thickness_A": 19.0, "surface_cell": {"a": 3.65, "b": 11.07, "gamma": 99.5}}}, "values": {"mean_surface_energy_J_per_m2": 1.31, "ionisation_energy_eV": [5.38, 4.54], "electron_affinity_eV": [2.17, 1.32], "ionisation_energy_hse06_eV": [6.14, 5.25], "electron_affinity_hse06_eV": [1.94, 1.04], "filled_surface_states_above_valence_top_eV": 0.37, "empty_surface_states_below_conduction_bottom_eV": 0.78, "mean_tensile_surface_stress_averaged_over_directions_N_per_m": 1.8, "outer_atoms_move_out_from_slab_middle_A": [{"O": -0.55}, {"O": {"least": -1.87, "greatest": 0.21}}]}, "ground_state": {"method": "r²SCAN", "program": "dft", "energy_above_hull_meV_per_atom": 42, "magnetic_order": "none"}, "notes_on_the_results": {"notes": ["Relaxing moves O atoms by up to 1.9 Å, so the values are of a face that has rearranged, and may no longer end as it was cut."]}, "run_times": {"this_property": ["The learned potential PET-OMat, first guess at the structure, which DFT may not use (11 atoms): 9 s on 4 vCPUs (AMD EPYC).", "The learned potential PET-OMat, screening and relaxations of candidate slabs, 3 runs (at most 128 atoms): from 50 s (1 face) to 4.7 min (13 faces) on 16 vCPUs, summing to 8.9 min.", "r²SCAN relaxation in a fixed cell (22 atoms, 25 k-points, cell with vacuum, 4 steps): 19 s on 4 vCPUs (Intel Xeon Platinum 8488C).", "r²SCAN single point, 3 runs: from 6 s (11 atoms, 108 k-points) to 22 s (22 atoms, 36 k-points, cell with vacuum) on 4 vCPUs, summing to 35 s.", "r²SCAN relaxation in a fixed cell, 5 runs (cell with vacuum): from 7 s (33 atoms, 25 k-points, 2 steps) to 73 s (66 atoms, 10 k-points, 7 steps) on 16 vCPUs (AMD EPYC), summing to 2.5 min.", "r²SCAN single point, 5 runs: from 10 s (22 atoms, 16 k-points, cell with vacuum) to 45 s (44 atoms, 8 k-points, cell with vacuum) on 4 vCPUs (AMD EPYC), summing to 2.0 min.", "r²SCAN single point, 5 runs (cell with vacuum): from 15 s (33 atoms, 18 k-points) to 35 s (66 atoms, 12 k-points) on 16 vCPUs (AMD EPYC), summing to 2.0 min.", "r²SCAN single point with band energies, 3 runs (cell with vacuum): from 15 s (33 atoms, 36 k-points, bands at 23 k-points) to 71 s (66 atoms, 12 k-points, bands at 24 k-points) on 16 vCPUs (AMD EPYC), summing to 2.2 min.", "r²SCAN single point with band energies, 2 runs (11 atoms, bands at 1 k-point): 6 s (49 k-points) and 6 s (64 k-points) on 4 vCPUs (AMD EPYC).", "HSE06 single point with band energies (11 atoms, 49 k-points, bands at 1 k-point): 6 s on 16 vCPUs (AMD EPYC).", "HSE06 single point, 3 runs (cell with vacuum): from 17 s (22 atoms, 16 k-points) to 79 s (44 atoms, 8 k-points) on 16 vCPUs (AMD EPYC), summing to 2.4 min.", "Together these used 5.0 vCPU-hours.", "These runs were for 3 cuts of its faces together."]}}